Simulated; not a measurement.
{"formula": "Y4SiS3", "space_group": "Pm-3m", "property": "relaxed structure and formation energy", "method": {"name": "r²SCAN", "program": "dft", "known_error": "On compounds other than oxides and halides in our tests, it missed measured formation enthalpies by 0.06 eV per atom and volumes by 1.6% on average. Its competing phases and elements may have used any of our builds. Put on one zero, their energies agreed within 0.13 meV per atom in nine of ten, but about one magnetic run in fifty ended in another state."}, "notes": ["A learned potential took the relaxation's first steps, and DFT finished it. No distortion of lower symmetry was looked for, except any that an order of spins or orbitals brings, so the crystal may be unstable against one.", "The hull is built from a list of measured and predicted phases of these elements, in the same method. Most of those were relaxed by a learned potential and then loosely by DFT, which in a few left the potential's cell as it was.", "In our tests the cohesive energies of 22 transition metals missed by 0.4 eV per atom on average, and a compound carries its elements' errors in proportion.", "The states at the Fermi level are averaged over about 0.1 eV.", "A label such as Y1 counts that element's sites, in the structure's order.", "The formation energy is relative to hcp Y (ferromagnetic in r²SCAN, unlike the real metal; the moments lower that metal by about 40 meV per Y atom), diamond Si and orthorhombic S₈."], "values": {"formation_energy_eV_per_atom": -1.984, "energy_above_hull_meV_per_atom": 11, "cohesive_energy_eV_per_atom": 5.74, "band_gap_eV": 0.0, "states_at_fermi_level_per_eV_per_atom": 0.3, "unenhanced_sommerfeld_coefficient_mJ_per_K2_per_mol_of_atoms": 0.72, "density_g_per_cm3": 4.5, "volume_Å3_per_atom": 22.15, "magnetic_order": "none", "dimensions_of_bonding": 3, "is_polar": false, "nearest_neighbours_Å": {"Y–S": 2.81, "Y–Si": 2.81}, "neighbours": {"Y1": "6 S at 2.81 Å [YS₆ octahedron]", "Y2": "2 Si at 2.81 Å and 4 S at 2.81 Å", "Si": "6 Y at 2.81 Å [octahedron]", "S": "6 Y at 2.81 Å"}, "shortest_distances_of_other_pairs_Å": {"Y–Y": 3.97}, "lowest_mixture_of_other_formulas": [{"formula": "Y5SiS4", "space_group": "I4/m", "share_of_atoms": 0.625, "formation_energy_eV_per_atom": -2.05, "structure_is_from": "Alexandria"}, {"formula": "Y3SiS2", "space_group": "Immm", "share_of_atoms": 0.375, "formation_energy_eV_per_atom": -1.88, "structure_is_from": "the Materials Project"}], "energy_above_that_mixture_meV_per_atom": 3}, "structure": {"cell": {"a": 5.617}, "sites": [["Y", "1a", 0, 0, 0], ["Y", "3c", 0, 0.5, 0.5], ["Si", "1b", 0.5, 0.5, 0.5], ["S", "3d", 0.5, 0, 0]], "relaxed_in": "r²SCAN", "before_relaxation": {"source": "a calculated one from the Alexandria database", "space_group": "Pm-3m", "cell": {"a": 5.621}, "sites": [["Y", "1a", 0, 0, 0], ["Y", "3c", 0, 0.5, 0.5], ["Si", "1b", 0.5, 0.5, 0.5], ["S", "3d", 0.5, 0, 0]]}}, "notes_on_the_results": {"notes": ["Through its 6 S, Y1 shares edges with 12 Y, and corners with 6 Y (Y–S–Y 180°). Through its 4 S, Y2 shares edges with 4 Y, and corners with 12 Y (Y–S–Y 90 to 180°). That count leaves out Si.", "The crystal lies 11 meV per atom above another structure of this formula, one from the Materials Project in space group I4/mmm. That structure has a formation energy of −1.995 eV per atom and 22.2 Å³ per atom, and is listed with 8 atoms in its primitive cell. On its own mesh of k-points, that structure's gap is zero in r²SCAN.", "No lower state came from starting with parallel spins."]}, "run_times": {"relaxation_and_ground_state": ["The learned potential PET-MAD, first guess at the structure, which DFT may not use (8 atoms): 10 s on 4 vCPUs (AMD EPYC).", "r²SCAN single point, 5 runs (8 atoms): from 7 s (256 k-points, light settings) to 11 s (256 k-points, spin-polarised, light settings) on 4 vCPUs (AMD EPYC), summing to 43 s.", "r²SCAN relaxation (8 atoms, 256 k-points, 4 steps): 12 s on 4 vCPUs (AMD EPYC).", "r²SCAN single point with band energies (8 atoms, 256 k-points, bands at 68 k-points): 12 s on 4 vCPUs (AMD EPYC).", "Together these used 5.1 vCPU-minutes."]}}